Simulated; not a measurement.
{"formula": "BaTbMn2O6", "space_group": "Cmmm", "property": "band gap", "method": {"name": "HSE06, without phonons or spin–orbit coupling", "program": "our DFT code", "known_error": "In our tests HSE06 and r²SCAN disagreed on which magnets are half-metals, as on Co₂MnSi and Co₂FeSi, and we have no test of one spin's gap against measurement."}, "notes": ["HSE06 exaggerates a metal's splitting of the spins, and can make a half-metal of one that really has no such gap, or no moments.", "The calculation keeps the crystal's symmetry, so it could miss a gap that needs orbitals or charges to order, or atoms to pair.", "The remaining notes are on the crystal's structure and ground state.", "Tb is calculated as trivalent, with its 4f electrons held in the core, so their moment and levels are left out. Its PAW file is pslibrary's, regenerated with an added f projector that was set by agreement with VASP.", "r²SCAN+U can choose the wrong magnetic order, or give one to a crystal that really has none."], "caution": "The crystal's structure or ground state is in some doubt; see the notes after the results.", "values": {"band_gap_eV": 0.0, "gap_of_one_spin_eV": 4.19, "sizes_of_the_largest_moments_within_atomic_spheres_μB": {"Mn": 3.12}}, "structure": {"cell": {"a": 7.707, "b": 7.829, "c": 7.676}, "sites": [["Ba", "4i", 0, 0.2467, 0], ["Tb", "4j", 0, 0.2368, 0.5], ["Mn", "8o", 0.2507, 0, 0.2581], ["O", "4g", 0.2703, 0, 0], ["O", "4h", 0.1947, 0, 0.5], ["O", "4k", 0, 0, 0.2402], ["O", "4l", 0, 0.5, 0.3099], ["O", "8m", 0.25, 0.25, 0.2843]], "relaxed_in": "r²SCAN+U (U = 1.7 eV on Mn)", "starting_structure": "a calculated one from the Materials Project"}, "ground_state": {"method": "r²SCAN+U", "program": "our DFT code", "energy_above_hull_meV_per_atom": 50, "band_gap_eV": 0.0, "magnetic_order_without_4f_moments": "ferromagnetic"}, "notes_on_the_results": {"notes": ["It is a half-metal in HSE06: the minority spin has a gap of 4.19 eV, with the Fermi level about 1.9 eV above the gap's lower edge.", "In r²SCAN+U it is a half-metal too.", "The remaining notes are on the crystal's structure and ground state.", "The crystal comes out as a metal with its U, which suits insulators: a U favours moments, and an order of charges or orbitals that would open a gap can be missed."]}, "run_times": {"this_property": ["Our DFT code, HSE06 single point with band energies, 2 runs (20 atoms, 64 k-points, bands at 6 k-points, spin-polarised): 8.3 to 10 min each on 16 vCPUs (AMD EPYC).", "Our DFT code, PBEsol+U single point, 6 runs (20 atoms, 16 k-points, spin-polarised): 17 to 21 s each on 4 vCPUs (AMD EPYC), summing to 2.0 min.", "Our DFT code, PBEsol+U search for the lowest filling of the orbitals (20 atoms, 16 k-points, spin-polarised, light settings): 15 s on 4 vCPUs (AMD EPYC).", "Together these used 5.0 vCPU-hours."]}}